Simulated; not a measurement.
{"material": "amorphous SiO₂/largely crystalline HfO₂ with an oxide layer of 50% Nd and 50% P", "family": "dipole layers between amorphous silica and largely crystalline hafnia", "design": {"dopant": "Nd", "codopant": "P", "share": 50}, "added_cations_1e14_per_cm2": {"Nd": 3.63, "P": 3.63}, "method": "Learned potentials made this structure. NEP89 quenched the two films, and PET-MAD relaxed them, and then, with every mass set to 25 u, melted the middle of the stack at 5000 K, held it at 3200 K for 4.5 ps, cooled it to 1400 K in 9 ps and then to 100 K, and relaxed it. r²SCAN in our DFT code at 500 eV (PAW, Γ point, dipole correction) then relaxed it for up to 12 steps, towards 0.12 eV/Å. Atoms tagged 0 stayed where the potentials put them, and those tagged 2 moved as one body. The undoped stacks' and crystalline oxides' values were calculated beforehand in our DFT code, with the same PAW files. A threshold shift is the vacuum step of a blank, which is the same stack with a layer of HfO₂, less this stack's. The learned potential is poor for open 4f shells, so it melted La in place of Nd, and only the DFT relaxation tells the two apart. There Nd is trivalent, with its 4f electrons held in the core, so their levels are left out of the gap. In trials with P alone, no chain of bonds joined the silica to the hafnia in 3 of 16 cells. The shift of such a cell is that of two separate faces with the oxide between them, and not of a bonded gate stack.", "check_against_measurements": "This method missed its check: for six elements, differences between mean shifts were 0.32 V off, where 0.25 was allowed and predicting no change gives 0.44. That supports a large change's direction, and not its size. The other quantities are unchecked. No measured shift was compared for Nd. No measured shift was compared for P.", "limits": "There is no silicon channel, gate metal or fixed charge, and the layer was put at the interface by hand. The potentials have no explicit long-range electrostatics. PET-MAD's energies favour large dipoles more than r²SCAN's do, so it probably exaggerates differences between layers. The slab's free faces can set its gap. The melt's height is fixed by an assumed volume for each oxide, which the added thickness mostly repeats.", "note": "This is one small glass. Its step scatters from glass to glass by 0.6 to 1.2 V, depending on the layer, so only the mean of many is a prediction. A state's shares are as our DFT code divides it among the atoms, and another division would give other shares.", "caution": "Some of these results are doubtful; see the notes after them.", "zero_of_the_shifts": "The blank only adds HfO₂ to HfO₂, which should shift nothing, yet its vacuum step lies 0.26 ± 0.05 V from that of the stack with no layer, for an unknown cause. So the zero of these shifts is unsure by about that much, and those from the blank were mostly more negative than the measured ones.", "threshold_shift_of_all_cells_V": {"mean": -0.519, "standard_error": 0.081, "cells": 128, "mean_from_the_stack_with_no_layer": -0.254}, "r2SCAN": {"vacuum_step_hafnia_less_silica_eV": -0.905, "slab_gap_eV": 4.572, "highest_filled_state_shares": {"O": 0.95, "Si": 0.01, "Hf": 0.0, "P": 0.01, "Nd": 0.03}, "lowest_empty_state_shares": {"O": 0.41, "Si": 0.0, "Hf": 0.59, "P": 0.0, "Nd": 0.0}, "threshold_shift_V": -0.596, "largest_force_left_eV_per_angstrom": 1.089, "dopants": {"Nd": {"effective_coordination_number": 4.4, "oxygen_bond_angstrom": 2.333, "share_of_its_oxygens_on_Si": 0.28, "share_of_its_oxygens_on_Hf": 0.33}, "P": {"effective_coordination_number": 3.93, "oxygen_bond_angstrom": 1.546, "share_of_its_oxygens_on_Si": 0.25, "share_of_its_oxygens_on_Hf": 0.31}}, "Si_O_Si_bridges": 44, "oxygens_on_one_Si": 8, "O_O_bonds": 0}, "structure_from_the_learned_potentials": {"cell_angstrom": [10.5, 10.5, 30.0], "elements": "O Si O O O O Si O O O Si O O O Si O O Si O Si O Si O O O Si O Si Si O Si Si O O O O Si O O O O O Si O O O O O Si Si Si Si O O O O O O O O Si O O Si Si Si O O Si O Si O O Hf O Hf Hf Hf Hf O Hf O Hf Hf O O Hf O Hf O Hf O Hf O O Hf O O O Hf O Hf O O O O O O O O O O Hf O O O O O O O O O O O Hf Hf Hf O Hf O O Hf O O O O Hf O Hf O Hf O O O O O O P O O O P Nd P Nd O Nd O O O O O O P O O O Nd", "tags": "010100001001101001000101011101000010001111011110110101011011111010010011112211221221121212112222111112212221122121222111122212211112121112222121111111111111111111111111", "positions_angstrom": [[2.121, 7.28, 5.304], [6.472, 9.175, 9.924], [10.264, 1.556, 8.039], [4.043, 5.076, 13.518], [2.691, 8.242, 7.793], [8.355, 8.876, 6.858], [4.831, 10.38, 6.188], [0.05, 10.174, 6.078], [6.825, 0.884, 13.197], [6.27, 8.581, 8.426], [0.687, 0.964, 6.815], [2.358, 8.993, 10.881], [1.462, 2.392, 9.947], [10.127, 7.461, 5.675], [1.332, 7.787, 11.189], [0.096, 8.623, 8.091], [5.405, 4.219, 6.454], [5.218, 5.363, 10.295], [1.073, 3.748, 7.644], [0.381, 2.865, 8.798], [3.674, 9.359, 5.609], [9.234, 3.378, 11.153], [3.021, 3.514, 5.781], [7.812, 8.356, 10.343], [0.8, 4.905, 5.32], [3.856, 4.481, 12.03], [6.949, 5.177, 13.577], [3.636, 5.62, 15.017], [0.868, 6.426, 5.888], [5.156, 3.91, 11.142], [1.425, 3.586, 6.068], [3.498, 0.993, 8.41], [4.831, 1.484, 5.714], [4.603, 10.494, 7.78], [6.834, 0.196, 10.422], [6.742, 6.724, 6.697], [9.913, 8.779, 6.629], [4.023, 2.496, 8.012], [3.528, 0.636, 10.0], [2.723, 3.321, 12.1], [8.59, 9.913, 12.293], [8.546, 4.746, 11.578], [6.857, 8.356, 6.94], [3.732, 5.748, 10.939], [1.714, 6.942, 12.511], [9.68, 3.579, 9.596], [6.422, 6.157, 11.039], [1.055, 6.288, 7.506], [1.684, 7.605, 13.986], [7.503, 5.802, 12.228], [1.317, 7.613, 8.396], [8.773, 8.433, 11.63], [0.813, 2.128, 5.665], [10.339, 8.348, 11.329], [2.126, 0.716, 7.558], [2.5, 4.689, 15.636], [1.445, 0.945, 12.263], [6.137, 9.443, 5.944], [8.39, 2.025, 11.339], [1.366, 6.938, 9.844], [3.703, 9.857, 10.987], [0.1, 3.181, 12.033], [3.034, 7.215, 14.798], [5.452, 5.758, 7.067], [7.57, 0.706, 11.822], [3.242, 7.932, 6.276], [4.287, 6.706, 6.46], [5.016, 8.968, 10.687], [4.372, 2.923, 6.469], [5.309, 5.519, 8.674], [1.469, 2.477, 11.574], [8.293, 7.212, 12.583], [5.994, 7.181, 18.827], [7.802, 6.03, 19.441], [2.547, 3.502, 22.675], [4.298, 4.916, 23.161], [4.303, 5.918, 19.409], [9.533, 3.411, 20.535], [4.297, 10.163, 23.174], [6.052, 6.028, 22.881], [6.01, 8.573, 20.524], [9.546, 3.498, 22.679], [0.797, 4.913, 23.161], [2.602, 8.524, 20.534], [6.453, 2.498, 16.361], [2.547, 0.776, 22.878], [9.535, 8.596, 20.557], [4.296, 8.789, 24.646], [0.92, 0.603, 19.319], [7.793, 3.54, 24.634], [4.293, 0.813, 19.308], [2.535, 4.701, 18.989], [9.548, 2.247, 24.263], [2.546, 8.75, 22.691], [4.294, 3.544, 24.632], [0.798, 10.162, 23.174], [7.808, 4.696, 21.02], [9.541, 4.834, 19.073], [0.662, 2.143, 20.6], [0.783, 6.105, 19.09], [4.325, 9.925, 20.971], [7.799, 4.914, 23.164], [0.797, 6.348, 24.692], [7.699, 9.914, 20.962], [4.298, 1.105, 24.691], [6.044, 3.504, 22.677], [6.045, 8.751, 22.691], [0.799, 4.674, 20.98], [6.092, 4.695, 19.068], [0.798, 1.104, 24.693], [0.8, 3.542, 24.632], [7.866, 2.149, 20.796], [2.548, 7.495, 24.27], [6.066, 1.871, 19.106], [7.803, 6.348, 24.694], [9.547, 0.771, 22.883], [6.049, 0.776, 22.88], [9.375, 7.295, 19.03], [0.371, 1.244, 17.31], [5.986, 9.87, 18.897], [0.892, 9.891, 21.026], [9.549, 6.026, 22.876], [9.545, 8.747, 22.689], [4.297, 6.349, 24.69], [6.074, 3.277, 20.559], [7.796, 10.161, 23.176], [6.048, 2.252, 24.261], [9.606, 8.62, 16.171], [2.465, 3.348, 20.515], [4.27, 4.678, 21.001], [2.745, 7.191, 18.924], [2.548, 2.252, 24.26], [4.242, 2.208, 20.771], [2.546, 6.028, 22.876], [0.821, 7.428, 20.617], [2.592, 9.935, 19.027], [7.713, 0.689, 19.311], [7.798, 1.102, 24.696], [9.549, 7.494, 24.27], [0.798, 8.789, 24.646], [6.049, 7.497, 24.272], [4.352, 7.359, 20.848], [7.793, 8.788, 24.648], [7.702, 7.404, 20.874], [4.351, 2.404, 15.093], [2.291, 0.863, 14.626], [6.712, 8.21, 15.538], [5.258, 1.62, 16.029], [9.588, 10.145, 19.252], [1.602, 9.244, 13.628], [4.9, 5.879, 16.007], [2.267, 0.144, 13.339], [5.072, 8.383, 16.689], [9.414, 1.828, 17.201], [2.35, 2.601, 16.359], [0.616, 6.743, 17.155], [7.095, 4.713, 15.681], [2.506, 1.972, 18.932], [8.921, 6.157, 16.102], [3.628, 10.365, 12.596], [4.279, 1.32, 17.255], [9.342, 2.91, 16.178], [9.13, 2.266, 18.698], [10.05, 7.185, 16.118], [0.348, 7.082, 14.712], [8.366, 0.689, 17.103], [5.662, 0.172, 15.66], [7.847, 10.003, 14.917]]}, "structure_after_r2SCAN": {"cell_angstrom": [10.5, 10.5, 30.0], "elements": "O Si O O O O Si O O O Si O O O Si O O Si O Si O Si O O O Si O Si Si O Si Si O O O O Si O O O O O Si O O O O O Si Si Si Si O O O O O O O O Si O O Si Si Si O O Si O Si O O Hf O Hf Hf Hf Hf O Hf O Hf Hf O O Hf O Hf O Hf O Hf O O Hf O O O Hf O Hf O O O O O O O O O O Hf O O O O O O O O O O O Hf Hf Hf O Hf O O Hf O O O O Hf O Hf O Hf O O O O O O P O O O P Nd P Nd O Nd O O O O O O P O O O Nd", "tags": "010100001001101001000101011101000010001111011110110101011011111010010011112211221221121212112222111112212221122121222111122212211112121112222121111111111111111111111111", "positions_angstrom": [[2.121, 7.28, 5.304], [6.561, 9.427, 9.764], [10.264, 1.556, 8.039], [3.981, 5.809, 13.537], [2.691, 8.242, 7.793], [8.355, 8.876, 6.858], [4.831, 10.38, 6.188], [0.05, 10.174, 6.078], [6.455, 1.121, 12.665], [6.27, 8.581, 8.426], [0.687, 0.964, 6.815], [2.577, 9.019, 10.746], [1.453, 2.514, 10.012], [10.127, 7.461, 5.675], [1.337, 8.063, 11.078], [0.096, 8.623, 8.091], [5.405, 4.219, 6.454], [5.279, 5.703, 10.288], [1.073, 3.748, 7.644], [0.381, 2.865, 8.798], [3.674, 9.359, 5.609], [9.215, 3.694, 11.062], [3.021, 3.514, 5.781], [8.018, 8.797, 10.066], [0.8, 4.905, 5.32], [3.832, 5.085, 12.081], [6.942, 5.901, 13.35], [3.335, 6.378, 14.956], [0.868, 6.426, 5.888], [5.137, 4.385, 11.315], [1.425, 3.586, 6.068], [3.498, 0.993, 8.41], [4.831, 1.484, 5.714], [4.603, 10.494, 7.78], [6.864, 0.522, 9.993], [6.742, 6.724, 6.697], [9.913, 8.779, 6.629], [4.023, 2.496, 8.012], [3.565, 0.747, 10.005], [2.552, 4.066, 11.994], [8.545, 10.398, 12.036], [8.655, 5.127, 11.461], [6.857, 8.356, 6.94], [3.85, 6.29, 10.908], [1.481, 7.255, 12.456], [9.718, 3.716, 9.514], [6.591, 6.524, 10.746], [1.055, 6.288, 7.506], [1.304, 8.1, 13.815], [7.64, 6.287, 11.993], [1.317, 7.613, 8.396], [8.923, 8.942, 11.374], [0.813, 2.128, 5.665], [10.5, 8.975, 11.077], [2.126, 0.716, 7.558], [2.204, 5.347, 15.376], [1.746, 1.566, 12.576], [6.137, 9.443, 5.944], [8.201, 2.462, 11.195], [1.262, 7.023, 9.874], [3.833, 9.976, 10.977], [0.017, 3.384, 12.014], [2.661, 7.901, 14.686], [5.452, 5.758, 7.067], [7.426, 1.073, 11.446], [3.242, 7.932, 6.276], [4.287, 6.706, 6.46], [5.232, 9.23, 10.721], [4.372, 2.923, 6.469], [5.309, 5.519, 8.674], [1.501, 2.911, 11.593], [8.498, 7.664, 12.256], [5.865, 8.4, 18.096], [7.741, 7.259, 18.613], [2.418, 4.752, 21.923], [4.168, 6.166, 22.409], [4.212, 7.095, 18.532], [9.364, 4.595, 19.818], [4.167, 11.413, 22.423], [5.922, 7.278, 22.129], [5.874, 9.738, 19.795], [9.416, 4.748, 21.927], [0.667, 6.164, 22.409], [2.517, 9.737, 19.776], [6.084, 3.565, 15.366], [2.417, 2.026, 22.127], [9.414, 9.823, 19.844], [4.166, 10.039, 23.894], [0.726, 1.811, 18.602], [7.664, 4.791, 23.882], [4.145, 2.016, 18.603], [2.405, 5.957, 18.348], [9.418, 3.497, 23.511], [2.417, 10.0, 21.939], [4.164, 4.794, 23.88], [0.669, 11.412, 22.423], [7.665, 5.93, 20.253], [9.47, 6.01, 18.398], [0.518, 3.362, 19.868], [0.705, 7.254, 18.539], [4.173, 11.149, 20.242], [7.67, 6.164, 22.413], [0.667, 7.598, 23.94], [7.557, 11.131, 20.238], [4.168, 2.355, 23.94], [5.915, 4.754, 21.925], [5.915, 10.001, 21.94], [0.675, 5.886, 20.276], [6.092, 5.86, 18.216], [0.668, 2.354, 23.941], [0.67, 4.792, 23.88], [7.707, 3.351, 20.074], [2.418, 8.745, 23.518], [5.908, 3.097, 18.364], [7.673, 7.598, 23.943], [9.417, 2.021, 22.132], [5.92, 2.026, 22.129], [9.352, 8.497, 18.39], [0.07, 2.389, 16.484], [5.784, 11.071, 18.193], [0.747, 11.138, 20.278], [9.419, 7.276, 22.125], [9.416, 9.997, 21.938], [4.168, 7.599, 23.938], [5.953, 4.53, 19.796], [7.666, 11.411, 22.425], [5.918, 3.502, 23.51], [9.36, 9.57, 15.586], [2.331, 4.544, 19.774], [4.234, 5.899, 20.195], [2.709, 8.462, 18.112], [2.418, 3.502, 23.509], [4.078, 3.428, 20.024], [2.416, 7.278, 22.124], [0.774, 8.66, 19.954], [2.425, 11.169, 18.276], [7.524, 1.869, 18.598], [7.668, 2.353, 23.944], [9.419, 8.744, 23.518], [0.668, 10.039, 23.894], [5.92, 8.747, 23.52], [4.221, 8.549, 20.078], [7.663, 10.038, 23.896], [7.581, 8.623, 20.084], [3.982, 2.882, 14.157], [2.635, 0.636, 14.834], [6.275, 8.925, 14.991], [5.012, 2.506, 15.235], [9.42, 11.339, 18.512], [1.309, 9.699, 13.317], [4.456, 6.723, 16.096], [2.374, 0.374, 13.372], [4.632, 9.526, 16.146], [9.115, 2.995, 16.46], [2.131, 3.19, 15.64], [0.475, 7.815, 16.608], [6.788, 5.761, 15.473], [2.308, 3.182, 18.139], [8.517, 7.23, 16.177], [3.64, 10.436, 12.575], [4.12, 2.485, 16.56], [8.919, 4.117, 15.51], [8.952, 3.418, 17.972], [9.724, 8.116, 15.774], [-0.164, 7.679, 14.335], [8.091, 1.835, 16.383], [5.501, 1.044, 15.223], [7.526, 10.643, 14.473]]}, "notes_on_the_results": {"known_limit": "Where our DFT code holds a lanthanide's 4f shell in the core, it uses pslibrary's PAW files with an added f projector. That projector was set by agreement with VASP, so a repeat in VASP isn't wholly independent. "}, "run_times": ["melt and quench of 2 cells with the learned potential PET-MAD, 64 runs (168 atoms): 2,090 to 5,038 s each on 4 vCPUs (AMD EPYC, Intel Xeon).", "r²SCAN relaxation in our DFT code, 128 runs (168 atoms): 156 to 801 s each on 16 vCPUs (AMD EPYC, Intel Xeon).", "HSE06 single point in our DFT code, 4 runs (168 atoms): 459 to 855 s each on 16 vCPUs (AMD EPYC, Intel Xeon)."]}